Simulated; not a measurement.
{"formula": "ZnIn2O4", "space_group": "Fd-3m", "property": "point defect", "of": {"defect": "In vacancy"}, "method": {"name": "r²SCAN supercell at one k-point, searched from several starting structures in PBEsol, corrected for its size, and set against HSE06's band edges", "program": "VASP 6.6.1, with our DFT code for the band edges and the permittivity, and pydefect 0.10.1 for the correction"}, "notes": ["At a charge of −1 or above, the vacancy's holes can bond the anions around it in many ways. So further starting structures brought those anions together, or moved one towards the empty site. The most promising new structures, if any, were also relaxed in r²SCAN, and count where it finds them clearly lower. A still lower one isn't ruled out.", "Only the nearest neighbours are listed, so longer bonds may be left out.", "The remaining notes are on the crystal's structure and ground state.", "The gap of an oxide of Zn, Cd, In or tetravalent Sn in r²SCAN is often half the real one."], "caution": "Some of these results are doubtful; see the notes after them.", "values": {"stable_charges": null, "transition_levels": null, "formation_energy_with_fermi_level_at_valence_band_top_eV": null, "formation_energy_with_fermi_level_in_mid_gap_eV": null}, "structure": {"origin_choice": 2, "cell": {"a": 8.925}, "sites": [["Zn", "8a", 0.125, 0.125, 0.125], ["In", "16d", 0.5, 0.5, 0.5], ["O", "32e", 0.256, 0.256, 0.256]], "relaxed_in": "r²SCAN", "starting_structure": "a calculated one from the Materials Project"}, "ground_state": {"method": "r²SCAN", "program": "our DFT code", "energy_above_hull_meV_per_atom": 33, "magnetic_order": "none"}, "notes_on_the_results": {"notes": ["Charges from +3 to −3 were calculated, in a supercell of 84 atoms whose images lie 10.9 Å apart. There, at one mean-value k-point, away from Γ, VASP relaxed 52 defect structures with PBEsol, and then, with r²SCAN, the best at each charge that the defect held. A relaxation stops, often at its first step in the second functional, once it is predicted to gain under 4 meV more in the first or 8 meV in the second, and that gain is counted. One that runs out of steps may have up to 50 meV left. The size correction (after Kumagai and Oba) uses a static permittivity of 10.5.", "The band edges are HSE06's, by our DFT code, 3.0 eV apart. Aligned by the mean electrostatic potential, HSE06's valence-band top lies 0.77 eV below r²SCAN's, and its conduction-band bottom 0.25 eV above r²SCAN's, whose gap is 1.93 eV with the supercell's settings. Unless it is said below, a deep level stays put while those edges move, so its depth changes by that edge's shift.", "The defect's levels aren't settled, since at a charge of +3 a run didn't finish or didn't settle.", "The study goes on without counting those runs of the defect, so none of the numbers below is settled. That leaves no calculated state at a charge of +3, though one there may be stable. It may lie far lower, so any formation energy below may be far too high, and any charge beyond those that were calculated is a guess. As the Fermi level rises through the gap, the defect's charge goes from +2 to +1, then −2, then −3. (+2/+1) lies 0.82 eV above the valence-band top and 2.13 eV below the conduction-band bottom. (+1/−2) isn't settled: at a charge of −1, a further hole may well be held like the one before it, but this method can't show by how much. The charge of +1 may not be stable at all, since the state at a charge of −1 may lie lower. (−2/−3) lies 2.26 eV above the valence-band top and 0.69 eV below the conduction-band bottom: its hole traps itself on a single O (one with 2 In and 1 Zn neighbours). That comes from the closed shell's own orbital, counted from the band edge, which avoids the self-interaction that spreads such a carrier. This level moves with that edge, so HSE06's shift is no part of its depth.", "At a charge of −3, its 6 nearest O (at first 2.18 Å away) move about 0.2 Å outwards. At a charge of +1, one O atom nearby moves 2.0 Å, into the empty site, and then has 2 O at 1.43 to 1.57 Å. At a charge of +2, with one unpaired electron and 74% of the atoms' spin on two O, one O atom nearby moves 2.3 Å, into the empty site, and then has 2 O at 1.44 to 1.47 Å. At a charge of −2 the defect has the trapped hole. 81% of its orbital is on one O. The O's bond to Zn, of 1.91 Å, lengthens by 0.09 Å, and its 2 bonds to In, of 2.09 Å, lengthen by 0.14 Å.", "Formation energy, not settled: 5.77 eV with the Fermi level in mid-gap (3.73 eV at the valence-band top and 2.13 eV at the conduction-band bottom), under the conditions of growth that favour the defect most, with a chemical potential, counted from the element at 0 K, of −2.98 eV for In, in equilibrium with O₂ gas at 1000 K and 1 bar and solid In₂O₃ from the Materials Project. Under the conditions that favour it least, it costs 2.95 eV more. These energies put the crystal 33 meV per atom above its competing phases of other formulas, so it is taken as level with them, which narrows the chemical potentials' range or fixes them.", "At a charge of +2 the defect can capture an electron from the conduction-band bottom, which frees 2.13 eV. Its luminescence isn't settled, since its levels aren't, so these numbers are only for information. The atoms then move, by 2.7 amu^½ Å in mass-weighted distance, and give 0.92 eV to phonons, so the emission peaks at 1.21 eV. Of that relaxation, 0.27 eV is the correction for the cell's size, mostly for the ions' polarisation beyond it. The motion and its forces are only those within the cell. By the forces that set off that motion, the phonons' mean energy is 45 meV, and so the Huang–Rhys factor is 21. That makes the band 0.48 eV wide at half its height in the cold, and 0.57 eV at 300 K. The two states' parabolas cross 0.39 eV up, which is the classical barrier to capture without light. Any error in HSE06's gap passes into these energies.", "These further numbers aren't settled. A state at a charge of −1 isn't counted, since this method can't put a further, loosely held hole on the same footing as the trapped first one. If it is counted, then by r²SCAN's own states, at +2, +1, 0, −1, −2 and −3, without the trapped one, (+1/−1) lies 1.32 eV above the valence-band top, and (−1/−2) lies 1.26 eV below the conduction-band bottom. The formation energy in mid-gap is then 5.71 eV, under the conditions of growth that favour the defect most.", "The remaining notes are on the crystal's structure and ground state.", "Learned potentials relaxed some other structures of this formula and put them higher, and DFT didn't calculate them, so one may still be lower."], "on_the_method": {"known_error": "This sort of defect wasn't checked systematically, but donors' levels deeper than 0.1 eV were 0.4 eV from measured ones on average, and anion vacancies' 0.6 eV; formation energies were 0.5 eV off for Schottky and Frenkel pairs, nearly all in halides, and a like calculation of neutral oxygen vacancies was 0.8 eV off."}}, "run_times": {"this_property": ["Our DFT code, r²SCAN single point (14 atoms, 4×4×4 k-mesh): 4 s on 4 vCPUs (Intel Xeon 6975P-C).", "Our DFT code, HSE06 single point (14 atoms, 4×4×4 k-mesh): 18 s on 16 vCPUs (Intel Xeon).", "Our DFT code, r²SCAN single point with band energies (14 atoms, 5×5×5 k-mesh, bands at 4 k-points): 6 s on 4 vCPUs (Intel Xeon 6975P-C).", "Our DFT code, r²SCAN DFPT Γ-point phonons, permittivity and Born charges with their ground state (14 atoms, 5×5×5 k-mesh, further k-points of its own for the field's response): 2.7 min on 4 vCPUs (AMD EPYC).", "pydefect, finite-size charge corrections, 63 runs: 2 to 4 s each on 4 vCPUs, summing to 2.5 min.", "Its runs, timed or not, include those on the perfect crystal, and any on an element, but not those behind its hull of competing phases."]}}